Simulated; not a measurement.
{"formula": "Na2MgUS4", "space_group": "P2/m", "property": "magnetic ground state among collinear orders", "method": {"name": "r²SCAN", "program": "dft", "known_error": "On compounds of Ce, Yb and the actinides in our tests, it told rightly whether a magnet has a net moment or is an antiferromagnet in 29 of 41, and gave moments to 30 of 43 that have no magnetic order. Its competing phases and elements may have used any of our builds. Put on one zero, their energies agreed within 0.13 meV per atom in nine of ten, but about one magnetic run in fifty ended in another state."}, "notes": ["The moments are spins alone, and a site's is that within a sphere whose radius is about 0.4 of its atom's shortest bond.", "A label such as S1 counts that element's sites, in the structure's order.", "A partly filled 5f shell has several states in r²SCAN, and a calculation can end in one that is up to 0.1 eV per atom above the lowest, with another gap and another ranking of the magnetic orders.", "The moments on uranium are the spins alone, without the orbital moment, which opposes the spin and is usually as large or larger. The real moments on uranium, and their order, may be quite different, or they may vanish.", "r²SCAN puts the filled 5f levels of uranium too high and the empty ones too low, so the real gap may be much wider than r²SCAN's."], "caution": "Some of these results are doubtful; see the notes after them.", "structure": {"cell": {"a": 6.634, "b": 3.968, "c": 6.971, "beta": 108.69}, "sites": [["Na", "1a", 0, 0, 0], ["Na", "1e", 0.5, 0.5, 0], ["Mg", "1f", 0, 0.5, 0.5], ["U", "1g", 0.5, 0, 0.5], ["S", "2m", 0.2373, 0, 0.7185], ["S", "2n", 0.252, 0.5, 0.2712]], "relaxed_in": "r²SCAN", "starting_structure": "a calculated one from the Alexandria database"}, "values": {"magnetic_order": "ferromagnetic", "kind_of_order_is_decided_in_this_method": false, "net_moment_μB_per_formula_unit": 2.0, "magnetisation_T": 0.13, "site_moments_μB": {"U": 1.9, "S1": -0.05, "S2": -0.03}, "list_of_orders": [{"order": "spins opposed in none of the U–U pairs at 3.97 Å, half at 6.63 Å and all at 6.97 Å", "energy_meV_per_magnetic_atom": -31}, {"order": "spins opposed in none of the U–U pairs at 3.97 Å, all at 6.63 Å and none at 6.97 Å", "energy_meV_per_magnetic_atom": -0.2}, {"order": "spins opposed in none of the U–U pairs at 3.97 Å, half at 6.63 Å and none at 6.97 Å", "energy_meV_per_magnetic_atom": -0.1}, {"order": "parallel spins", "energy_meV_per_magnetic_atom": 0}, {"order": "spins opposed in all of the U–U pairs at 3.97 Å, none at 6.63 Å and all at 6.97 Å", "energy_meV_per_magnetic_atom": 17.8}]}, "ground_state": {"method": "r²SCAN", "program": "dft", "energy_above_hull_meV_per_atom": 24}, "notes_on_the_results": {"notes": ["By their coarse meshes of k-points, the list's energies can be several meV off.", "The magnetic order is undecided, since the lowest states are too close to rank with confidence. One of them has opposed spins and no net moment, and the values are for another.", "No state is clearly lower than this one, of those found from 13 collinear starts. The list's distances and energies, per U, are from rougher runs with fewer k-points, on the structure relaxed from parallel spins. With the full k-points, and relaxed only where that promised a gain, the best other state (spins opposed in none of the pairs at 3.97 Å, all at 6.63 Å and none at 6.97 Å) lies 0.2 meV per U lower. That is so slight that parallel spins are shown by convention. The list leaves out further states, from 0.0 up.", "The rougher runs and the final ones disagree by far more than their k-points explain, so they probably reached different fillings of the orbitals. So the differences from parallel spins in the list aren't couplings of the spins, and the order is in doubt.", "Its bands and formation energy have no values with spin–orbit coupling, since the further runs for that didn't find the crystal's gap again, even without the coupling.", "The sizes of their spin moments in μB with the coupling, and in brackets without it, are: U 1.78 (1.90), net 1.91 (2.00) per formula unit."]}}